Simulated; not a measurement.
{"formula": "Bi2CrSe4Cl", "space_group": "C2/m", "property": "relaxed structure and formation energy", "method": {"name": "r²SCAN+rVV10", "program": "dft", "known_error": "On layered crystals in our tests, it missed measured formation enthalpies by 0.08 eV per atom and volumes by 1.9% on average. Its competing phases and elements may have used any of our builds. Put on one zero, their energies agreed within 0.13 meV per atom in nine of ten, but about one magnetic run in fifty ended in another state."}, "notes": ["A learned potential took the relaxation's first steps, and DFT finished it. No distortion of lower symmetry was looked for, except any that an order of spins or orbitals brings, so the crystal may be unstable against one.", "The values with spin–orbit coupling rest on a further run, with no atom moved and the spins started along c. All the others leave it out. In our tests on four compounds of Pb, formation energies lay 0.12 eV per atom below measured enthalpies on average without the coupling, and 0.03 below with it.", "The hull is built from a list of measured and predicted phases of these elements, in the same method. Most of those were relaxed by a learned potential and then loosely by DFT, which in a few left the potential's cell as it was.", "In our tests the cohesive energies of 22 transition metals missed by 0.4 eV per atom on average, and a compound carries its elements' errors in proportion.", "Without spin–orbit coupling, which lowers free atoms of Tl, Pb, Bi and Po, the cohesive energy is too high.", "A label such as Se1 counts that element's sites, in the structure's order.", "Our list of phases has no other structure of this formula, so none was compared.", "Its gap is called direct or indirect in the zone of the magnetic cell, which is twice as large as the crystal's primitive cell and folds its bands.", "Without spin–orbit coupling, the gap in r²SCAN+rVV10 of a compound of Pb, Bi or Po can be far wider than the real one, as it is in PbTe and Bi₂Te₃.", "With spin–orbit coupling a gap in r²SCAN+rVV10 is usually too narrow, so it needn't be nearer the real one than the gap without.", "r²SCAN+rVV10 can choose the wrong magnetic order, or give one to a crystal that really has none."], "values": {"formation_energy_eV_per_atom": -0.706, "energy_above_hull_meV_per_atom": 12, "cohesive_energy_eV_per_atom": 3.33, "band_gap_eV": 1.12, "gap_is_direct": true, "least_direct_gap_eV": 1.12, "density_g_per_cm3": 6.98, "volume_Å3_per_atom": 24.44, "magnetic_order": "antiferromagnetic", "kind_of_order_is_decided_in_this_method": true, "net_moment_μB_per_formula_unit": 0.0, "formation_energy_with_spin_orbit_eV_per_atom": -0.641, "band_gap_with_spin_orbit_eV": 0.89, "dimensions_of_bonding": 2, "is_polar": false, "nearest_neighbours_Å": {"Cr–Se": 2.56, "Bi–Se": 2.77, "Bi–Cl": 3.12}, "neighbours": {"Bi": "6 Se (3 at 2.77 to 2.80 and 3 at 3.30 to 3.54 Å) and 2 Cl at 3.12 Å", "Cr": "6 Se (2 at 2.56 and 4 at 2.59 Å) [CrSe₆ octahedron, angles 82 to 98°]", "Se1": "1 Cr at 2.56 Å and 3 Bi (2 at 2.77 and 1 at 3.54 Å)", "Se2": "2 Cr at 2.59 Å and 3 Bi (1 at 2.80 and 2 at 3.30 Å)", "Cl": "4 Bi at 3.12 Å"}, "shortest_distances_of_other_pairs_Å": {"Bi–Bi": 3.91, "Cr–Cr": 3.91, "Bi–Cr": 3.92}, "lowest_mixture_of_other_formulas": [{"formula": "Bi2Se3", "space_group": "R-3m", "share_of_atoms": 0.625, "formation_energy_eV_per_atom": -0.439, "structure_is_from": "the Materials Project"}, {"formula": "CrSeCl", "space_group": "P3m1", "share_of_atoms": 0.375, "formation_energy_eV_per_atom": -1.184, "structure_is_from": "Alexandria"}], "energy_above_that_mixture_meV_per_atom": 12}, "structure": {"cell": {"a": 12.432, "b": 3.911, "c": 8.998, "beta": 116.66}, "sites": [["Bi", "4i", 0.2027, 0, 0.7272], ["Cr", "2a", 0, 0, 0], ["Se", "4i", 0.1526, 0, 0.3072], ["Se", "4i", 0.3859, 0, 0.0538], ["Cl", "2d", 0, 0.5, 0.5]], "relaxed_in": "r²SCAN+rVV10", "before_relaxation": {"source": "a calculated one, made by putting other elements into a structure from the Materials Project or the Crystallography Open Database and relaxing it with the learned potential PET-OMat", "space_group": "C2/m", "cell": {"a": 12.768, "b": 3.9, "c": 9.892, "beta": 120.3}, "sites": [["Bi", "4i", 0.196, 0, 0.7464], ["Cr", "2a", 0, 0, 0], ["Se", "4i", 0.165, 0, 0.2908], ["Se", "4i", 0.3926, 0, 0.0555], ["Cl", "2d", 0, 0.5, 0.5]]}}, "notes_on_the_results": {"notes": ["Through its 6 Se and 2 Cl, Bi shares faces with 2 Bi, edges with 5 Bi and 3 Cr, and corners with 2 Bi and 3 Cr. Through its 6 Se, Cr shares edges with 6 Bi and 2 Cr, and corners with 6 Bi.", "The strongest bonds, judged by their lengths, form layers, and the shortest contact between those is Bi–Se at 3.30 Å.", "The formation energy is relative to rhombohedral Bi, antiferromagnetic bcc Cr, trigonal Se and Cl₂ molecules."]}, "run_times": {"relaxation_and_ground_state": ["r²SCAN+rVV10 single point, 6 runs (8 atoms): from 18 s (48 k-points, spin-polarised) to 29 s (120 k-points, spin-polarised, light settings) on 4 vCPUs (Intel Xeon), summing to 2.2 min.", "r²SCAN+rVV10 single point, 11 runs (spin-polarised): from 8 s (16 atoms, 60 k-points, light settings) to 19 s (16 atoms, 120 k-points, light settings) on 16 vCPUs (Intel Xeon), summing to 2.5 min.", "r²SCAN+rVV10 relaxation, 6 runs (spin-polarised): from 13 s (8 atoms, 108 k-points, 4 steps) to 57 s (16 atoms, 36 k-points, 6 steps) on 16 vCPUs, summing to 3.1 min.", "r²SCAN+rVV10 single point with band energies, 3 runs (16 atoms, spin-polarised): from 18 s (18 k-points, bands at 12 k-points) to 42 s (120 k-points, bands at 71 k-points) on 16 vCPUs (Intel Xeon), summing to 90 s.", "r²SCAN+rVV10+SOC single point with band energies, 2 runs (16 atoms, 18 k-points): 50 s (bands at 12 k-points) and 72 s (with a search for the band edges over many further k-points) on 16 vCPUs (Intel Xeon).", "Together these used 2.6 vCPU-hours."]}}